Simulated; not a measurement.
{"formula": "RbTi2Br9", "space_group": "P2/c", "property": "point defect", "of": {"defect": "Se on Br's site", "site": ["Br", "2f", 0.5, 0.4571, 0.25]}, "method": {"name": "r²SCAN+rVV10 supercell at one k-point, searched from several starting structures in PBEsol, corrected for its size, and set against HSE06's band edges", "program": "VASP 6.6.1, with our DFT code for the band edges and the permittivity, and pydefect 0.10.1 for the correction", "known_error": "Twenty-four acceptors' levels were 0.26 eV from measured ones on average, and mostly too deep; formation energies were 0.5 eV off for Schottky and Frenkel pairs, nearly all in halides, and a like calculation of neutral oxygen vacancies was 0.8 eV off."}, "notes": ["Charges from +1 to −1 were calculated, in a supercell of 48 atoms whose images lie 11.6 Å apart. There, at one mean-value k-point, away from Γ, VASP relaxed eleven defect structures with PBEsol, and then, with r²SCAN+rVV10, the best at each charge that the defect held. A relaxation stops, often at its first step in the second functional, once it is predicted to gain under 4 meV more in the first or 8 meV in the second, and that gain is counted. One that runs out of steps may have up to 50 meV left. The size correction (after Kumagai and Oba) uses a static permittivity of 6.6 to 10.7 by axis. Of three sites it is on the one that is lowest at a charge of −1, by 0.16 and 0.19 eV in PBEsol. Its other charges were started only there, and on another site its levels may differ. Of the five sites that Br has, only three were calculated.", "The remaining notes are on the crystal's structure and ground state.", "The gap of a halide in r²SCAN+rVV10 is typically 25 to 35% too narrow, by our tests."], "caution": "Some of these results are doubtful; see the notes after them.", "values": {"host_band_gap_eV": 2.69, "stable_charges": [1, 0, -1], "transition_levels": [{"charges": "+1/0", "above_valence_band_eV": 0.91, "below_conduction_band_eV": 1.78}, {"charges": "0/-1", "above_valence_band_eV": 1.63, "below_conduction_band_eV": 1.07}], "formation_energy_with_fermi_level_at_valence_band_top_eV": {"+1": 0.34, "0": 1.25, "-1": 2.87}, "formation_energy_with_fermi_level_in_mid_gap_eV": 1.25, "growth_for_these_energies": {"chemical_potentials_from_elements_at_0_K_eV": {"Se": -0.55, "Br": -0.93}, "in_equilibrium_with": ["the phases into which the crystal would decompose, in its place", "solid TiBr₄ (structure by analogy)", "solid TiBr₃ from the Materials Project", "solid Ti₃SeBr₇ from Alexandria"]}, "unpaired_electrons": {"+1": 0, "0": 1, "-1": 0}, "capture_of_a_carrier": {"charge_before": -1, "captures": "hole", "zero_phonon_line_eV": 1.63, "relaxation_energy_eV": 0.55, "mean_phonon_energy_meV": 33, "huang_rhys_factor": 16.9, "classical_barrier_to_nonradiative_capture_eV": 0.52, "emission_peak_if_radiative_eV": 1.07, "emission_width_at_300_K_eV": 0.42}}, "structure": {"cell": {"a": 9.571, "b": 6.518, "c": 12.564, "beta": 113.09}, "sites": [["Rb", "2e", 0, 0.0856, 0.25], ["Ti", "4g", 0.3233, 0.245, 0.6321], ["Br", "2f", 0.5, 0.4571, 0.25], ["Br", "4g", 0.1067, 0.3985, 0.6534], ["Br", "4g", 0.2036, 0.0782, 0.0553], ["Br", "4g", 0.2944, 0.4022, 0.4541], ["Br", "4g", 0.4112, 0.0904, 0.8443]], "relaxed_in": "r²SCAN+rVV10", "starting_structure": "a guess, made by putting other elements into another crystal's structure, and relaxing or resizing it with learned potentials"}, "ground_state": {"method": "r²SCAN+rVV10", "program": "our DFT code", "energy_above_hull_meV_per_atom": 5, "magnetic_order": "none"}, "notes_on_the_results": {"notes": ["Aligned by the mean electrostatic potential, HSE06's valence-band top lies 0.44 eV below r²SCAN+rVV10's, and its conduction-band bottom 0.43 eV above r²SCAN+rVV10's, whose gap is 1.82 eV with the supercell's settings. Unless it is said below, a deep level stays put while those edges move, so its depth changes by that edge's shift.", "At a charge of −1, it has 2 Ti at 2.44 Å, where Br had 2 Ti at 2.62 Å. At a charge of 0, with one unpaired electron and 63% of the atoms' spin on one Se, it has 2 Ti at 2.60 Å, where Br had 2 Ti at 2.62 Å. At a charge of +1, it has 1 Br at 2.36 Å and 2 Ti at 2.63 Å, where Br had 2 Ti at 2.62 Å, and lies 0.8 Å off the site.", "By these energies the crystal can't form from Br₂ at 1000 K and 1 bar (−1.08 eV for Br), so, of the growths that its competing phases allow, the one that needs the least of that gas is taken, whether or not it is the best. These energies put the crystal 5 meV per atom above its competing phases of other formulas, which is within the functional's error, so it is taken as level with them, which narrows the chemical potentials' range or fixes them.", "At a charge of −1 the defect can capture a hole from the valence-band top, which frees 1.63 eV. The atoms then move, by 4.0 amu^½ Å in mass-weighted distance, and give 0.55 eV to phonons, so the emission peaks at 1.07 eV. Of that relaxation, 0.18 eV is the correction for the cell's size, mostly for the ions' polarisation beyond it. The motion and its forces are only those within the cell. By the forces that set off that motion, the phonons' mean energy is 33 meV, and so the Huang–Rhys factor is 17. That makes the band 0.32 eV wide at half its height in the cold, and 0.42 eV at 300 K. The two states' parabolas cross 0.52 eV up, which is the classical barrier to capture without light. Any error in HSE06's gap passes into these energies. Stiff modes rule the phonons' mean energy, so the Huang–Rhys factor is a lower bound. The hole is taken from its band's edge, though by this method it first traps itself in this crystal, by 0.25 eV, which would lower the zero-phonon line by as much. In our tests in GaN, this method's emission peaks were 0.15 to 0.9 eV too low.", "Only the nearest neighbours are listed, so longer bonds may be left out. HSE06 often makes so wide a gap too narrow, by a few tenths of an eV or, in the widest, by over 2 eV, so levels may lie further from one edge or both than is given, and one just inside the true gap may be missed. The edges' error also passes into the formation energies of charged states, and of those with a shallow or localised carrier."]}, "run_times": {"this_property": ["Our DFT code, r²SCAN single point (24 atoms, 12 k-points): 10 s on 4 vCPUs (Intel Xeon).", "Our DFT code, r²SCAN single point (24 atoms, 60 k-points): 14 s on 16 vCPUs (Intel Xeon).", "Our DFT code, r²SCAN single point with band energies, 4 runs (24 atoms): from 10 s (45 k-points, bands at 4 k-points) to 16 s (12 k-points, bands at 55 k-points) on 16 vCPUs, summing to 54 s.", "Our DFT code, HSE06 single point with band energies (24 atoms, 12 k-points, bands at 3 k-points): 2.4 min on 32 vCPUs (Intel Xeon).", "Our DFT code, r²SCAN DFPT Γ-point phonons, permittivity and Born charges with their ground state (24 atoms, 24 k-points, further k-points of its own for the field's response): 94 s on 16 vCPUs (AMD EPYC).", "pydefect, finite-size charge corrections, 11 runs: 2 to 4 s each on 4 vCPUs, summing to 27 s.", "Its runs, timed or not, include those on the perfect crystal, and any on an element, but not those behind its hull of competing phases."]}}